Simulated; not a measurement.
{"formula": "RuRh2Pd", "space_group": "R-3m", "property": "optical response and colour of a metal", "method": {"name": "r²SCAN", "program": "dft", "known_error": "In our tests on 21 metals, its reflectance near 633 nm missed the measured one by 4 percentage points in the median, but by 19 to 28 in copper, TiN and AuAl₂, and in an earlier test by 38 in VN."}, "notes": ["The spectrum is that of independent particles, without local fields or spin–orbit coupling. The free electrons' damping isn't calculated, but taken as 0.1 eV. The transitions between bands are smeared by 0.1 eV, and their lifetimes, which would smooth peaks and dips, are left out.", "A reflectance is a flat surface's at normal incidence, and the colour is that of its mirror reflection in daylight. They and ε are means over polarisations. The film is free-standing and has that mean ε, and the sunlight is AM1.5G. The sphere is far smaller than the wavelength, and a value for a range is a mean over photon energy. The dip is the lowest clear local minimum from 390 to 750 nm, and its place is only rough.", "The lowest plasmon is taken as the first energy at which ε₁ rises through zero with an ε₂ under 2, or under 5 if that zero is sharp. The strongest peak of energy loss can lie far higher. Over 8 eV ε₁ often grazes zero, so the plasmon can be many eV wide, and another zero could have counted. Its energy hasn't been tested against measurement."], "structure": {"cell": {"a": 2.699, "c": 26.546}, "sites": [["Ru", "3a", 0, 0, 0], ["Rh", "6c", 0, 0, 0.2533], ["Pd", "3b", 0, 0, 0.5]], "relaxed_in": "r²SCAN", "starting_structure": "a calculated one from the Alexandria database"}, "values": {"unscreened_plasma_energy_of_free_electrons_eV": 7.71, "least_unscreened_plasma_energy_over_polarisations_eV": 6.17, "polarisation_of_plasmon_and_onset": "across c", "lowest_plasmon_eV": 9.1, "interband_onset_eV": null, "reflectance_percent": {"450 nm": 75, "550 nm": 79, "633 nm": 81, "650 nm": 81}, "permittivity_at_633_nm": {"ε1": -33, "ε2": 31}, "dip_in_reflectance": {"wavelength_nm": 400, "reflectance_percent": 74}, "interband_ε2": {"0.5 eV": 174, "0.75 eV": 134, "1 eV": 112, "1.25 eV": 70, "1.5 eV": 48, "2 eV": 29, "3 eV": 17, "5 eV": 4.0}, "plasmonic_quality_−ε1/ε2_at_633_nm": 1.1, "colour_CIELAB": {"L*": 91, "a*": 0, "b*": 3, "C*": 3}, "sunlight_absorbed_by_an_opaque_piece_percent": 18, "daylight_through_a_10_nm_film_percent": 11, "width_of_hyperbolic_range_eV": 0.0, "absorption_of_a_small_sphere_in_water_um2_per_um3": {"400 to 700 nm": 6.9, "700 to 1350 nm": 1.3}, "mean_interband_ε2_from_800_to_2500_nm": 103}, "ground_state": {"method": "r²SCAN", "program": "dft", "energy_above_hull_meV_per_atom": 28, "magnetic_order": "none"}, "notes_on_the_results": {"notes": ["The free electrons' plasma energy is 7.71 eV (8.4 across c and 6.2 along c). The plasmon is given for light polarised across c, where the crystal conducts best. With the transitions between bands, the lowest plasmon lies at 9.10 eV, where that polarisation's ε₁ rises through zero and ε₂, with the free electrons' part, is 1.4.", "For light polarised across c, the ε₂ of the transitions between bands is already over 1 at 0.3 eV, the lowest energy that is looked at, so no onset is given. A clear window, in which it stays under 1 just above the plasmon, is looked for only where the plasmon lies under 5 eV.", "The absorption of a small sphere of it in water has no strong, clear peak between 0.5 and 5 eV, but rises to 81 μm² per μm³ by 5 eV. The sphere's plasmon needs ε₁ near −3.5 and a small ε₂."]}, "run_times": {"this_property": ["r²SCAN single point with independent-particle optics (4 atoms, 1,024 k-points, 77 bands, k·p interpolation between the k-points): 66 s on 4 vCPUs (Intel Xeon)."]}}